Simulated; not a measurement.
{"formula": "Ni2Cu", "space_group": "Cmcm", "property": "magnetocrystalline anisotropy and orbital moments", "method": {"name": "r²SCAN with spin–orbit coupling, in the projected form, by second variation, summed by tetrahedra", "program": "dft", "known_error": "On 20 ferromagnetic metals in our tests, given their measured structures and orders, it had the measured easy direction for 16 and the anisotropy constant within a factor of two for 10, but another order can reverse its sign. r²SCAN has no unique form for spins that can tilt. On 60 random magnets with small cells, in the DFT code but with smearing, older PAW data and coarser k-meshes, the spin–orbit part in its multicollinear form, which we trust less, differed from the projected form's by a median of 21%, and had the other sign for 6. In the projected form, second variation came within 10% of self-consistent runs for 56 of the 58 of those that had both."}, "notes": ["The anisotropy field is 2K/M, the magnetic hardness is √(K/μ₀M²), and the bound on the energy product is for a coercivity as large as that field.", "The anisotropy is for 0 K, and includes the dipolar energy. We haven't tested the orbital moments against measurements.", "An element's sites are numbered as they come in the structure.", "The remaining notes are on the crystal's structure and ground state.", "r²SCAN can give a metal moments that are too large, or that the real one lacks, and can choose the wrong order."], "caution": "The crystal's structure or ground state is in some doubt; see the notes after the results.", "structure": {"cell": {"a": 3.5, "b": 10.476, "c": 3.528}, "sites": [["Ni", "4c", 0, 0.0853, 0.25], ["Ni", "4c", 0, 0.7488, 0.25], ["Cu", "4c", 0, 0.4166, 0.25]], "relaxed_in": "r²SCAN", "starting_structure": "a calculated one from the Alexandria database"}, "values": {"anisotropy_constant_MJ_per_m3": 0.28, "anisotropy_energy_meV_per_magnetic_atom": 0.028, "easy_axis": "b", "hard_axis": "c", "direction_is_clear_of_the_k_point_error": true, "anisotropy_field_T": 1.7, "magnetic_hardness_parameter": 1.43, "bound_on_the_energy_product_kJ_per_m3": 34, "spin_magnetisation_T": 0.41, "orbital_moments_μB": {"spins along b": {"Ni1": 0.05, "Ni2": 0.045}, "spins along a": {"Ni1": 0.05, "Ni2": 0.046}}}, "ground_state": {"method": "r²SCAN", "program": "dft", "energy_above_hull_meV_per_atom": 60, "magnetic_order": "ferromagnetic"}, "notes_on_the_results": {"notes": ["Spin–orbit coupling is added to the collinear state by second variation. In r²SCAN the spin moments within atomic spheres are Ni1 0.62, Ni2 0.64 μB.", "The easiest direction is b. Spins along a cost 0.0281 meV per magnetic atom more, and along c, the hardest, 0.0359. The barrier between the first two is K = 0.278 MJ/m³, to within about 0.117 from the k-points and how they are summed.", "In meV per magnetic atom, the energy along a less that along b is made of +0.0045 from spin–orbit coupling in second variation with smearing, +0.0235 from removing the smearing and +0.0001 from the dipolar fields between the atoms (without a sample's shape). Half the change in each element's spin–orbit energy is Ni −0.0029, Cu +0.0074. That splits what two elements cause together equally between them, and would add up to the first part if second order were exact. The shares leave out what removing the smearing adds, so they are at best a rough guide to which element causes the anisotropy.", "Orbital moments are means over a site's atoms, projected on orthogonalised (Löwdin) atomic orbitals, in second variation, and positive where parallel to the atom's spin.", "The dipolar part is summed over the spin density of the run without spin–orbit coupling. It leaves out each atom's field on itself, taking an atom to be all the points that lie nearest to it.", "In its projected form, r²SCAN sees the spin density only along the direction that is being tested, so a tilt of the spins away from that direction has no exchange field.", "The finest k-mesh has 15,552 points. The directions' energies are summed on it by tetrahedra, which have no smearing but converge more slowly with the k-mesh. The density, the spin and orbital moments and the elements' shares have a Gaussian smearing of 0.1 eV. The PAW data and the cutoff, of 528 eV, are the defaults of the DFT code.", "The remaining notes are on the crystal's structure and ground state.", "Another structure of this formula, one from Alexandria in space group P-3m1, lies 23 meV per atom below the crystal."]}, "run_times": {"this_property": ["r²SCAN single point (6 atoms, 576 k-points, spin-polarised): 30 s on 4 vCPUs (Intel Xeon).", "NumPy and SciPy, dipolar sum over the spin density: 3 s on 4 vCPUs (Intel Xeon).", "r²SCAN single point with force-theorem magnetic anisotropy, continued from the converged state, 2 runs (6 atoms, 576 k-points, spin-polarised): 3.8 min (4,608-point k-mesh for the non-self-consistent bands) and 8.1 min (15,552-point k-mesh for the non-self-consistent bands) on 4 vCPUs (Intel Xeon).", "Together these used 50 vCPU-minutes."]}}